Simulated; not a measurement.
{"formula": "HfTaC", "space_group": "Pnma", "property": "electric field gradients and quadrupole couplings", "method": {"name": "r²SCAN", "program": "dft", "known_error": "In our tests on 74 crystals, 83 quadrupole couplings of various elements lay typically 10% from the measured ones, and within 25% four times in five, though small ones can be far off."}, "notes": ["The gradients are for atoms at rest. Vzz is the tensor's principal value of largest size. A coupling is the size of eQVzz/h, for the isotope's tabulated quadrupole moment Q (Stone, IAEA, INDC(NDS)-0833, 2021).", "Spin–orbit coupling is left out, which can move the gradients at and beside Hf and Ta. In our tests it moved some heavy elements' by next to nothing, and Bi's in Bi₂Se₃ by over half."], "caution": "Some of these results are doubtful; see the notes after them.", "values": {"sites": {"Hf": {"Vzz_1e21_V_per_m2": 27.5, "asymmetry": 0.73, "Vzz_axis": "at 84° to its shortest bond (to C)", "isotope": "177Hf", "quadrupole_coupling_size_MHz": 2240, "highest_NQR_line_MHz": 453}, "Ta": {"Vzz_1e21_V_per_m2": 5.98, "asymmetry": 0.07, "isotope": "181Ta", "quadrupole_coupling_size_MHz": 458, "highest_NQR_line_MHz": 98.1}, "C": {"Vzz_1e21_V_per_m2": -0.31, "asymmetry": 0.39}}}, "structure": {"cell": {"a": 10.93, "b": 3.221, "c": 5.088}, "sites": [["Hf", "4c", 0.2144, 0.25, 0.2137], ["Ta", "4c", 0.0322, 0.25, 0.7496], ["C", "4c", 0.3805, 0.25, 0.4752]], "relaxed_in": "r²SCAN", "starting_structure": "a calculated one from the Alexandria database"}, "ground_state": {"method": "r²SCAN", "program": "dft", "energy_above_hull_meV_per_atom": 74, "magnetic_order": "none"}, "notes_on_the_results": {"notes": ["At Ta and C, a coarser mesh of k-points may change the gradient by up to a quarter, or by 0.04 × 10²¹ V/m² where it is small."]}, "run_times": {"this_property": ["r²SCAN single point with electric field gradients (12 atoms, 1,008 k-points): 17 s on 16 vCPUs (AMD EPYC).", "r²SCAN single point with electric field gradients (12 atoms, 462 k-points): 28 s on 4 vCPUs (AMD EPYC).", "Together these used 6.4 vCPU-minutes."]}}